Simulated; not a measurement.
{"material": "amorphous Hf₇₆Ge₂₄ oxide", "nominal_atomic_percent": {"Ge": 8.0, "Hf": 25.33, "O": 66.67}, "how_its_cells_were_made": "The learned potential PET-MAD-S 1.6 cooled 6 melts of about 100 atoms (starting temperature 4100 to 4500 K) at 89 to 98 K/ps, with its pressure corrected to DFT's, to 45% of their starting temperature, and then to 300 K in a few ps. VASP, in r²SCAN+rVV10 without spin, then relaxed each glass's atoms and volume at 0 K. Springs kept the hot anions from pairing. So fast a quench leaves more disorder than a real glass has, and the composition may really crystallise or unmix.", "cell": "Number 5 of 6. One cell's values scatter about the glass's.", "atoms_in_the_cell": {"Ge": 8, "Hf": 25, "O": 66}, "structure": {"method": "A learned potential's quench, last relaxed in r²SCAN+rVV10 by our DFT code.", "cubic_cell_side_angstrom": 10.801, "positions_angstrom": {"Ge": [[6.33, 7.44, 7.65], [8.06, 7.02, 4.96], [3.73, 2.29, 0.68], [10.75, 4.19, 0.18], [9.96, 0.72, 10.43], [2.63, 8.49, 0.48], [6.64, 0.15, 4.26], [5.37, 2.02, 7.99]], "Hf": [[3.17, 8.76, 7.9], [1.54, 6.37, 6.08], [0.12, 9.21, 8.48], [2.27, 10.73, 5.5], [4.61, 5.13, 6.84], [2.51, 5.73, 9.29], [2.07, 1.27, 8.68], [1.32, 8.36, 3.36], [3.21, 5.49, 1.81], [10.43, 2.42, 6.02], [8.12, 2.93, 9.22], [5.65, 4.96, 10.21], [10.42, 4.87, 3.83], [2.78, 3.37, 4.17], [9.82, 10.15, 4.91], [5.3, 9.97, 10.04], [8.21, 8.2, 10.03], [9.74, 5.75, 7.86], [8.86, 9.69, 1.72], [8.31, 5.68, 1.05], [7.24, 3.09, 5.62], [3.73, 10.65, 2.17], [5.89, 5.69, 3.43], [7.78, 10.8, 7.41], [4.56, 8.35, 4.63]], "O": [[3.19, 6.62, 7.56], [9.05, 3.57, 4.85], [9.71, 9.57, 10.42], [5.96, 0.35, 8.55], [5.34, 10.12, 3.42], [6.33, 4.87, 5.23], [0.44, 0.9, 5.05], [0.8, 3.54, 4.83], [7.09, 9.59, 0.26], [0.6, 6.6, 3.97], [6.66, 10.18, 5.83], [3.91, 4.46, 8.71], [9.44, 0.75, 1.27], [7.2, 2.01, 7.4], [7.21, 6.52, 10.24], [0.74, 2.29, 7.62], [6.55, 7.56, 4.15], [8.78, 1.08, 5.83], [3.87, 9.56, 6.2], [3.12, 1.59, 4.91], [9.09, 8.35, 5.04], [10.33, 5.73, 5.95], [9.7, 7.58, 8.74], [7.56, 4.04, 10.76], [0.83, 9.29, 5.09], [7.36, 8.83, 8.23], [9.71, 5.32, 10.1], [1.18, 7.98, 7.29], [1.75, 4.48, 2.74], [6.0, 5.79, 8.27], [7.87, 6.67, 6.72], [9.94, 4.51, 1.78], [3.96, 6.21, 10.75], [2.95, 4.79, 5.69], [5.98, 2.99, 9.36], [6.46, 1.88, 4.28], [4.3, 9.01, 0.87], [8.13, 10.48, 3.46], [4.32, 4.39, 3.28], [1.58, 4.79, 0.1], [5.23, 7.22, 6.25], [5.31, 3.24, 6.65], [8.45, 5.87, 3.59], [1.96, 9.85, 1.42], [2.94, 9.69, 3.77], [3.73, 1.55, 7.71], [9.68, 9.98, 7.17], [8.63, 0.94, 9.23], [2.07, 7.26, 1.66], [2.75, 7.48, 4.89], [0.9, 5.39, 8.07], [0.6, 0.18, 9.61], [2.0, 7.93, 9.73], [3.36, 10.17, 9.4], [1.73, 10.37, 7.47], [10.12, 2.67, 10.29], [4.36, 3.89, 0.73], [5.03, 8.31, 8.74], [6.39, 5.46, 1.57], [4.36, 6.92, 3.02], [3.18, 1.82, 2.31], [10.42, 9.37, 2.89], [8.88, 3.9, 7.66], [4.79, 0.84, 0.54], [8.82, 7.64, 1.18], [2.42, 2.2, 10.39]]}}, "density": {"method": "The volume that VASP's r²SCAN+rVV10 gave after the learned potential's quench.", "known_error": "It was 4% from the measured density (root mean square) in 45 oxide glasses and dense films.", "g_per_cm3": 8.04}, "thermal_conductivity": {"method": "Calculated by the harmonic theory of Allen and Feldman, in r²SCAN+rVV10 without spin, by our plane-wave PAW DFT code. That relaxed the cell's atoms again at its volume, to 0.003 eV/Å, and found its force constants by perturbation theory, at 500 eV and Γ. They were interpolated to 4×4×4 wavevectors, with the long-ranged forces of the Born charges. A mode's diffusivity sums its couplings to the others by the heat flux, and we gave that sum's delta function a Gaussian's standard deviation of 1.2 meV, which is four spacings of the lower half of the modes. The modes have Bose–Einstein statistics, and the structure is frozen at every temperature. Anharmonicity, the long free paths of sound waves, any electrons' heat and a film's interfaces are left out.", "known_error": "It usually reads low, and it failed its check on films. For about 55 bulk oxide glasses at room temperature, it gave a median 0.8 of the measured value, and 0.65 to 1.1 for eight in ten. About a quarter of those were measured as diffusivities, which we multiplied by our own heat capacities. For 19 oxide and nitride films the median was 0.8 too, but that range was 0.5 to 1.6, and it predicted the changes between one laboratory's films no better than assuming none. In–Zn and In–Ga–Zn oxides read 0.45 to 0.75, and no oxide of Hf or Zr could be checked. Other temperatures are nearly unchecked, and the cold values can be much lower still, as Si₃N₄'s was at 100 K.", "at_300_k_w_per_m_k": 0.72, "along_x_y_and_z_at_300_k_w_per_m_k": [0.733, 0.732, 0.697], "by_temperature_w_per_m_k": {"100 K": 0.346, "150 K": 0.48, "200 K": 0.584, "250 K": 0.663, "300 K": 0.72, "400 K": 0.795, "500 K": 0.837, "600 K": 0.863}}, "dielectric_response": {"method": "Perturbation theory in r²SCAN+rVV10 by our DFT code, on a shifted 2×2×2 mesh, with the ions' part from the harmonic modes at Γ. One soft mode can dominate that part in a cell.", "known_error": "These weren't themselves checked against measurements. In 356 oxide cells both constants were a median 2% above those of a method in VASP, whose static constant erred by about 25% against measured oxides. That one was 1.6 to 1.8 times too high for five of nine films with much La or Zr, and only 0.4 to 0.6 of the four highest measured constants, those of Nb₂O₅, SrTa₂O₆, LaLuO₃ and a bismuth borate.", "electronic_dielectric_constant": 3.99, "static_dielectric_constant": 15.6, "mean_born_charges_e": {"Ge": 3.74, "Hf": 4.9, "O": -2.31}}, "run_times": ["r²SCAN+rVV10 relaxation, perturbation theory with a field and Allen–Feldman sums in our DFT code (99 atoms): 900 s on 16 vCPUs (AMD EPYC)."]}